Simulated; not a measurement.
{"series": "Guests put into the same voids of amorphous W₄N, in which only the guest changes", "guest": "Rh", "host": "amorphous W₄N", "what": "One extra Rh atom, put in turn into each cell's roomiest void and the roomiest that lies 4.5 Å or more from that, and the lowest way that was found out of the place in which it comes to rest. That can be the site of a host atom, which it has pushed away. These are single hops, often uphill or with neighbours moving too, and not a path across the film.", "method": "Plane-wave PAW DFT in our DFT code, in neutral cells at the host's own lattice, with a Gaussian smearing of 0.1 eV and no vibrational terms. r²SCAN relaxed the atoms to about 0.025 eV/Å, and ran climbing-image elastic bands to 0.06, at the one k-point (¼, ¼, ¼) and without the program's default test that a top has only one unstable direction. Its energies are single points with a search for lower electronic states, on a shifted 2×2×2 mesh, with a smooth cutoff centred on 510 eV, and are extrapolated to no smearing. PBEsol and RPBE have the same structures, scaled to the host's volume in that functional, with no relaxation or search of their own, so a very low barrier can come out negative. They start from r²SCAN's state, or for a foreign guest from V to Ni afresh, with a moment on it.", "search": "The learned potential PET-MAD-S 1.6 let the guest fall, up to six times, to any lower state that it found within 2 Å or behind a barrier under 0.3 eV. It then pulled it in up to 16 directions until it rested in a well 2 Å or more away, and relaxed up to six of those paths. r²SCAN ran up to four of the lowest. From r²SCAN's start, another learned potential then made bands to up to 32 points around the guest, and r²SCAN ran up to three of the lowest. Where r²SCAN met a lower start, both searches proposed again from there, for up to six rounds in all. r²SCAN's lowest band from the last start that moves the guest 1.8 Å or more is given, with any that ends in a well preferred. In 3 of the voids a like guest's result pointed to a much lower path or site, so its path, or its whole structure with this guest in its place, was tried too, with more rounds from any lower start. ", "definitions": "The solution energy is the cell's with the guest, less the host's and that of an atom of the guest's element. Where the host relaxed to a lower state once the guest was taken out, that state is the reference (host_settled_by_eV). The barrier is the path's top over its start, and the top over the element is the sum of those two. Any settling of the glass along the path counts in its top and end. Where the guest's resting place includes the chief moves of a still lower state, which the same cell reached once a guest was taken out in another run, that one is the reference (host_settled_in_another_run_by_eV). An element's reference is its crystal, relaxed in each functional: face-centred cubic Rh. A rate is (kT/h) exp(−barrier/kT), with that prefactor assumed, for a guest that is already at the start. It ignores the hop back, and so is no rate of diffusion. Neighbours lie within 0.45 Å of the sum of the two covalent radii. Charges and volumes are Bader's, and are null where the program warned of unstable basins at or beside the guest, and for Be, whose charges proved erratic. Moments are Hirshfeld's, and in a host that is otherwise no magnet a small one on the cell alone may be an artefact. atoms_near lists those within 3.6 Å of the guest, by their x, y and z from it in Å. band is at the one k-point, and gives each image's distance of the guest from its start in Å, and its energy in eV. Of the other bands, an unfinished one was usually stopped as too high, so its top is no saddle, and one to no well ends under 0.05 eV below its top. band's_warnings are the program's own codes. estimated_change_at_a_relaxed_volume_eV comes from the pressures and the bulk modulus, and isn't included in any value.", "lab_check": "This missed its check. It rests on three loose measurements of Cu's activation energy, with a mark of 25% on average. The last probably includes the energy of solution, and our mean top over the element is 58% under it. We found no value that we could use for amorphous Ta–N, Ta–Si–N, Ti–Si–N, W–N or a carbide. In 32 scored cases in metallic glasses the same barrier was on average 53% off, and too low in all. So these single hops' barriers and rates shouldn't be taken for those of long-range diffusion. No solution energy was checked.", "known_errors": "Sites differ, so in nitrides and carbides a case's mean solution energy has a standard error of about 0.24 eV (34% of its typical size), and its mean barrier one of 0.23 eV (18%). In other hosts those are 0.16 eV (26%) and 0.18 eV (16%). A missed path leaves a barrier too high, and a missed site leaves a solution energy too high and usually its barrier too low. A settling of the glass that no run exposed counts as binding, and leaves a solution energy too low. The later rounds of the search lowered the first round's top by over 0.1 eV in 161 of 791 voids. In 5% of hops the motion across the top is chiefly the host's, so the barrier of the guest's own step may differ. In 15 cases, a search twice as hard from another seed moved 90 solution energies by a mean of 0.24 eV (31% of their mean size): 22 down and 14 up by over 0.1 eV, and at worst by 2.0. It moved 88 barriers by a mean of 0.29 eV (22% of their mean size): 22 down and 24 up by over 0.1 eV, and at worst by 2.5. It moved those 15 cases' mean barriers by a mean of 0.16 eV (12% of their mean size). Going from the one k-point to the mesh moved 1309 barriers of voids and vacancies by a mean of 0.05 eV (5% of their mean size), and a 3×3×3 mesh then moved 16 voids' barriers by a mean of 0.02 eV (1% of their mean size). VASP's r²SCAN, on the same structures, differed from 23 barriers by a mean of 0.005 eV (0.5% of their mean size). The test of a top's order left 13 voids' barriers unchanged, 12 of them in metallic glasses. Three more, in trial cells of nitrides, gave no comparison, as the repeat found a lower start. No larger cell was tried.", "the_host": {"cells": "3 periodic cells with no surface, chosen from four or five for a low energy and no strong Bragg peak, though so small a cell can be partly ordered or demixed. Learned potentials quenched them from the melt (NEP89, under 1 GPa, at about 200 and 600 K/ps; PET-MAD-S 1.6 at about 1000 K/ps), with springs to keep hot anions from pairing. The learned PET-MAD-S 1.6 annealed each briefly and kept whichever of 550 or more local disturbances, swaps of unlike atoms among them, lowered it, and r²SCAN relaxed it to about zero stress. Such a glass can still settle further, and a deposited film can be more porous, less pure or crystalline.", "atoms_in_a_cell": {"N": 20, "W": 80}, "in_r²SCAN_without_spin": {"density_g_cm3": 17.42, "one_cell's_rough_bulk_modulus_GPa": 300, "states_at_the_Fermi_level_per_eV_and_atom": 0.53, "mean_Bader_charges_e": {"N": -1.56, "W": 0.39}}}, "over_the_voids": {"solution_energy_eV": {"count": 6, "mean": {"r²SCAN": 0.25, "PBEsol": 0.26, "RPBE": 0.31}, "r²SCAN's_range": [-2.01], "r²SCAN's_standard_error": 0.52, "methods'_agreement_beyond_0.05_eV": {"on_each_member's_sign": {"agree": 4, "disagree": 1, "too_close_to_tell": 1}, "on_each_pair's_order": {"agree": 13, "disagree": 0, "too_close_to_tell": 2}}}, "barrier_eV": {"count": 6, "mean": {"r²SCAN": 1.71, "PBEsol": 1.62, "RPBE": 1.58}, "r²SCAN's_range": [3.15], "r²SCAN's_standard_error": 0.33, "methods'_agreement_beyond_0.05_eV": {"on_each_member's_sign": {"agree": 6, "disagree": 0}, "on_each_pair's_order": {"agree": 13, "disagree": 2}}}, "top_over_the_element_eV": {"count": 6, "mean": {"r²SCAN": 1.96, "PBEsol": 1.88, "RPBE": 1.88}, "r²SCAN's_range": [-0.11, 3.27], "r²SCAN's_standard_error": 0.5, "methods'_agreement_beyond_0.05_eV": {"on_each_member's_sign": {"agree": 5, "disagree": 1}, "on_each_pair's_order": {"agree": 14, "disagree": 1}}}}, "voids": [{"cell": 1, "took_the_site_of_a_host_atom": "N", "solution_energy_eV": {"r²SCAN": 0.13, "PBEsol": 0.17, "RPBE": 0.05}, "barrier_eV": {"r²SCAN": 3.15, "PBEsol": 3.07, "RPBE": 2.93}, "top_over_the_element_eV": {"r²SCAN": 3.27, "PBEsol": 3.23, "RPBE": 2.98}, "end_over_start_eV": {"r²SCAN": 2.38, "PBEsol": 2.22, "RPBE": 2.16}, "log10_of_the_hop's_rate_per_s": {"100 °C": {"r²SCAN": -29.6, "PBEsol": -28.5, "RPBE": -26.7, "spread": 2.9}, "400 °C": {"r²SCAN": -10.4, "PBEsol": -9.8, "RPBE": -8.8, "spread": 1.6}}, "in_r²SCAN": {"start's_distance_from_the_void_Å": 0.9, "at_the_start": {"neighbours": {"W": {"count": 10, "shortest_Å": 2.41, "mean_Å": 2.7}}, "charge_e": -1.04, "volume_Å³": 15.8, "moment_μB": 0.0}, "host_atoms_displaced_over_1_Å_at_the_start": {"N": 1}, "rise_in_the_cell's_pressure_on_insertion_GPa": 3.2, "estimated_change_at_a_relaxed_volume_eV": {"solution_energy": -0.16, "barrier": -0.04}, "at_the_top": {"neighbours": {"N": {"count": 1, "shortest_Å": 2.1, "mean_Å": 2.1}, "W": {"count": 9, "shortest_Å": 2.46, "mean_Å": 2.68}}, "charge_e": -0.83, "volume_Å³": 15.5, "moment_μB": 0.0, "atoms_near": "N 0.29 1.63 1.29; W 1.82 -1.50 -0.70; W 2.23 0.65 0.90; W -2.25 0.70 -0.88; W -1.17 0.48 2.25; W -2.06 -1.67 0.05; W -0.03 2.64 -0.64; W -0.35 -1.34 -2.33; W 1.53 1.06 -2.34; W 1.34 -1.68 2.12; N -1.47 -2.85 -1.51; W -1.78 2.81 1.25"}, "moving_most_across_the_top": "N, 2.1 Å from the guest", "at_the_end": {"neighbours": {"W": {"count": 9, "shortest_Å": 2.46, "mean_Å": 2.63}}, "charge_e": -1.2, "volume_Å³": 16.4, "moment_μB": 0.0}, "jump_Å": 2.56, "neighbours_left_behind": 5, "other_atoms_that_moved_over_1_Å": ["W 1.6", "N 1.4", "W 1.3"], "band": [[0.0, 0.0], [0.1, 0.01], [0.6, 0.92], [1.2, 2.49], [1.8, 3.01], [1.9, 3.02], [2.0, 2.6], [2.5, 2.22], [2.6, 2.59], [2.6, 2.47], [2.6, 2.2]], "other_bands'_tops_eV": ["3.07", "3.29", "4.02 (unfinished)", "4.13 (unfinished)"], "moved_with_spin": false, "rise_in_the_cell's_pressure_from_start_to_top_GPa": 0.4}}, {"cell": 1, "took_the_site_of_a_host_atom": "W", "solution_energy_eV": {"r²SCAN": 1.43, "PBEsol": 1.36, "RPBE": 1.33}, "barrier_eV": {"r²SCAN": 1.56, "PBEsol": 1.5, "RPBE": 1.46}, "top_over_the_element_eV": {"r²SCAN": 2.99, "PBEsol": 2.86, "RPBE": 2.79}, "end_over_start_eV": {"r²SCAN": -0.51, "PBEsol": -0.48, "RPBE": -0.49}, "log10_of_the_hop's_rate_per_s": {"100 °C": {"r²SCAN": -8.2, "PBEsol": -7.4, "RPBE": -6.8, "spread": 1.4}, "400 °C": {"r²SCAN": 1.5, "PBEsol": 1.9, "RPBE": 2.2, "spread": 0.7}}, "in_r²SCAN": {"start's_distance_from_the_void_Å": 2.0, "at_the_start": {"neighbours": {"N": {"count": 1, "shortest_Å": 2.02, "mean_Å": 2.02}, "W": {"count": 11, "shortest_Å": 2.44, "mean_Å": 2.84}}, "charge_e": -0.61, "volume_Å³": 15.7, "moment_μB": 0.0}, "host_atoms_displaced_over_1_Å_at_the_start": {"W": 2}, "rise_in_the_cell's_pressure_on_insertion_GPa": 3.28, "estimated_change_at_a_relaxed_volume_eV": {"solution_energy": -0.17, "barrier": -0.02}, "at_the_top": {"neighbours": {"N": {"count": 2, "shortest_Å": 2.29, "mean_Å": 2.36}, "W": {"count": 10, "shortest_Å": 2.46, "mean_Å": 2.81}}, "charge_e": -0.68, "volume_Å³": 15.9, "moment_μB": 0.0, "atoms_near": "N 1.49 1.71 0.25; N -1.73 1.36 -1.04; W -1.86 -1.59 -0.26; W 0.26 -1.48 -2.15; W -0.12 2.62 -0.46; W 1.86 -1.94 -0.08; W 0.61 1.46 2.18; W 2.09 0.74 -1.55; W -0.53 -1.89 2.11; W -2.30 1.61 0.91; W -0.99 0.73 -2.81; N -0.11 -0.08 3.27; W 3.14 0.87 0.99"}, "moving_most_across_the_top": "W, 2.7 Å from the guest", "at_the_end": {"neighbours": {"N": {"count": 2, "shortest_Å": 2.21, "mean_Å": 2.28}, "W": {"count": 11, "shortest_Å": 2.48, "mean_Å": 2.88}}, "charge_e": -0.54, "volume_Å³": 15.0, "moment_μB": 0.0}, "jump_Å": 2.71, "neighbours_left_behind": 7, "other_atoms_that_moved_over_1_Å": ["W 2.4", "W 2.0"], "band": [[0.0, 0.0], [0.4, 0.56], [1.0, 1.35], [1.5, 1.67], [1.7, 1.15], [1.7, 0.08], [1.6, 0.22], [1.7, 0.52], [2.0, 0.9], [2.5, -0.15], [2.7, -0.41]], "other_bands'_tops_eV": ["2.18 (unfinished)", "4.05 (unfinished)", "4.30 (unfinished)"], "moved_with_spin": false, "rise_in_the_cell's_pressure_from_start_to_top_GPa": 0.23}}, {"cell": 2, "doubts": ["Some of these results are doubtful; see the notes after them."], "barrier_eV": {"PBEsol": 1.06, "RPBE": 0.83}, "end_over_start_eV": {"PBEsol": 0.47, "RPBE": 0.24}, "log10_of_the_hop's_rate_per_s": {"100 °C": {"r²SCAN": 0.4, "PBEsol": -1.5, "RPBE": 1.7, "spread": 3.2}, "400 °C": {"r²SCAN": 6.2, "PBEsol": 5.2, "RPBE": 6.9, "spread": 1.7}}, "in_r²SCAN": {"start's_distance_from_the_void_Å": 0.7, "at_the_start": {"neighbours": {"N": {"count": 1, "shortest_Å": 2.14, "mean_Å": 2.14}, "W": {"count": 11, "shortest_Å": 2.45, "mean_Å": 2.82}}, "charge_e": -0.83, "volume_Å³": 16.0, "moment_μB": 0.0}, "host_atoms_displaced_over_1_Å_at_the_start": {"N": 2}, "rise_in_the_cell's_pressure_on_insertion_GPa": 2.84, "estimated_change_at_a_relaxed_volume_eV": {"solution_energy": -0.13, "barrier": -0.13}, "at_the_top": {"neighbours": {"N": {"count": 1, "shortest_Å": 2.37, "mean_Å": 2.37}, "W": {"count": 10, "shortest_Å": 2.37, "mean_Å": 2.75}}, "charge_e": -0.85, "volume_Å³": 15.3, "moment_μB": 0.0}, "moving_most_across_the_top": "W, 4.9 Å from the guest", "at_the_end": {"neighbours": {"W": {"count": 10, "shortest_Å": 2.41, "mean_Å": 2.79}}, "charge_e": -1.13, "volume_Å³": 17.1, "moment_μB": 0.0}, "jump_Å": 2.61, "neighbours_left_behind": 8, "other_atoms_that_moved_over_1_Å": ["W 1.3", "N 1.2", "W 1.0"], "band": [[0.0, 0.0], [0.5, 0.31], [0.9, 0.22], [0.9, 0.89], [0.9, 0.76], [1.0, 0.32], [0.9, 0.25], [1.5, 0.3], [1.7, 0.22], [2.4, 0.36], [2.6, 0.24]], "band's_warnings": ["neb_end_point"], "other_bands'_tops_eV": ["1.30", "1.30", "1.35", "1.42", "1.96", "1.25 (unfinished)", "1.81 (unfinished)", "2.16 (unfinished)"], "moved_with_spin": false, "rise_in_the_cell's_pressure_from_start_to_top_GPa": 1.23}, "notes_on_the_results": {"doubts": ["The motion across the top is chiefly that of other atoms, so the barrier of the hopping atom's own step may differ."]}}, {"cell": 2, "solution_energy_eV": {"r²SCAN": 0.57, "PBEsol": 0.63, "RPBE": 0.54}, "barrier_eV": {"r²SCAN": 1.01, "PBEsol": 0.91, "RPBE": 0.84}, "top_over_the_element_eV": {"r²SCAN": 1.58, "PBEsol": 1.55, "RPBE": 1.37}, "end_over_start_eV": {"r²SCAN": 0.08, "PBEsol": -0.16, "RPBE": -0.08}, "log10_of_the_hop's_rate_per_s": {"100 °C": {"r²SCAN": -0.7, "PBEsol": 0.5, "RPBE": 1.6, "spread": 2.3}, "400 °C": {"r²SCAN": 5.6, "PBEsol": 6.3, "RPBE": 6.9, "spread": 1.3}}, "in_r²SCAN": {"start's_distance_from_the_void_Å": 1.3, "at_the_start": {"neighbours": {"N": {"count": 1, "shortest_Å": 2.57, "mean_Å": 2.57}, "W": {"count": 10, "shortest_Å": 2.48, "mean_Å": 2.88}}, "charge_e": -0.75, "volume_Å³": 17.1, "moment_μB": 0.0}, "host_atoms_displaced_over_1_Å_at_the_start": {"N": 1, "W": 1}, "rise_in_the_cell's_pressure_on_insertion_GPa": 3.86, "estimated_change_at_a_relaxed_volume_eV": {"solution_energy": -0.23, "barrier": -0.03}, "at_the_top": {"neighbours": {"N": {"count": 1, "shortest_Å": 2.41, "mean_Å": 2.41}, "W": {"count": 8, "shortest_Å": 2.42, "mean_Å": 2.74}}, "charge_e": -0.7, "volume_Å³": 17.0, "moment_μB": 0.0, "atoms_near": "N -2.01 1.32 -0.16; W 2.36 -0.54 0.06; W -2.24 -0.89 -0.39; W -0.34 2.50 -0.53; W 1.13 1.64 1.81; N 1.95 -0.10 -1.92; W -1.61 1.34 1.87; W 0.83 -2.68 0.44; W -1.10 -1.74 2.23; W 0.63 1.19 -2.81; N 2.99 0.76 1.47; N -1.92 -2.43 -1.84"}, "moving_most_across_the_top": "the guest", "at_the_end": {"neighbours": {"W": {"count": 9, "shortest_Å": 2.47, "mean_Å": 2.7}}, "charge_e": -1.06, "volume_Å³": 17.0, "moment_μB": 0.0}, "jump_Å": 2.32, "neighbours_left_behind": 6, "other_atoms_that_moved_over_1_Å": ["N 1.1"], "band": [[0.0, 0.0], [0.2, 0.24], [0.5, 0.45], [1.3], [1.9, 0.52], [2.2, 0.09], [2.3, 0.22], [2.3, 0.36], [2.3, 0.19]], "band's_warnings": ["neb_end_point"], "other_bands'_tops_eV": ["1.33", "1.33", "2.28 (unfinished)", "2.60 (unfinished)"], "moved_with_spin": false, "rise_in_the_cell's_pressure_from_start_to_top_GPa": 0.22}}, {"cell": 3, "solution_energy_eV": {"r²SCAN": -0.05, "PBEsol": -0.02, "RPBE": 0.1}, "barrier_eV": {"r²SCAN": 1.7, "RPBE": 1.67}, "top_over_the_element_eV": {"r²SCAN": 1.65, "PBEsol": 1.43, "RPBE": 1.76}, "end_over_start_eV": {"r²SCAN": 1.28, "PBEsol": 1.2, "RPBE": 1.34}, "log10_of_the_hop's_rate_per_s": {"100 °C": {"r²SCAN": -10.1, "PBEsol": -6.7, "RPBE": -9.6, "spread": 3.4}, "400 °C": {"r²SCAN": 0.4, "PBEsol": 2.3, "RPBE": 0.7, "spread": 1.9}}, "host_settled_by_eV": {"r²SCAN": 0.07}, "in_r²SCAN": {"start's_distance_from_the_void_Å": 1.7, "at_the_start": {"neighbours": {"N": {"count": 2, "shortest_Å": 2.0, "mean_Å": 2.07}, "W": {"count": 8, "shortest_Å": 2.52, "mean_Å": 2.69}}, "charge_e": -0.48, "volume_Å³": 15.2, "moment_μB": 0.0}, "host_atoms_displaced_over_1_Å_at_the_start": {}, "rise_in_the_cell's_pressure_on_insertion_GPa": 2.4, "estimated_change_at_a_relaxed_volume_eV": {"solution_energy": -0.04, "barrier": 0.04}, "at_the_top": {"neighbours": {"N": {"count": 3, "shortest_Å": 2.12, "mean_Å": 2.15}, "W": {"count": 8, "shortest_Å": 2.53, "mean_Å": 2.85}}, "charge_e": 0.02, "volume_Å³": 14.3, "moment_μB": 0.0}, "moving_most_across_the_top": "N, 2.7 Å from the guest", "at_the_end": {"neighbours": {"N": {"count": 3, "shortest_Å": 2.09, "mean_Å": 2.15}, "W": {"count": 9, "shortest_Å": 2.62, "mean_Å": 2.87}}, "charge_e": -0.05, "volume_Å³": 14.1, "moment_μB": 0.0}, "jump_Å": 2.09, "neighbours_left_behind": 5, "other_atoms_that_moved_over_1_Å": [], "band": [[0.0, 0.0], [0.2, 0.57], [0.8, 1.53], [1.2, 1.55], [1.6, 1.34], [1.6, 1.58], [1.9, 1.04], [2.1, 0.5], [2.2, 0.13], [2.0, 0.85], [2.1, 1.33]], "band's_warnings": ["neb_end_point"], "other_bands'_tops_eV": ["1.85", "1.89", "2.23", "1.93 (unfinished)", "2.01 (unfinished)"], "moved_with_spin": false, "rise_in_the_cell's_pressure_from_start_to_top_GPa": -1.08}}, {"cell": 3, "doubts": ["Some of these results are doubtful; see the notes after them."], "solution_energy_eV": {"r²SCAN": -2.01, "PBEsol": -2.04, "RPBE": -1.61}, "barrier_eV": {"r²SCAN": 1.9, "PBEsol": 1.74, "RPBE": 1.73}, "top_over_the_element_eV": {"r²SCAN": -0.11, "PBEsol": -0.31, "RPBE": 0.12}, "end_over_start_eV": {"r²SCAN": 0.32, "PBEsol": 0.27, "RPBE": 0.28}, "log10_of_the_hop's_rate_per_s": {"100 °C": {"r²SCAN": -12.8, "PBEsol": -10.5, "RPBE": -10.5, "spread": 2.3}, "400 °C": {"r²SCAN": -1.1, "PBEsol": 0.2, "RPBE": 0.2, "spread": 1.3}}, "host_settled_in_another_run_by_eV": {"r²SCAN": 0.29}, "in_r²SCAN": {"start's_distance_from_the_void_Å": 0.6, "at_the_start": {"neighbours": {"W": {"count": 12, "shortest_Å": 2.54, "mean_Å": 2.84}}, "charge_e": -0.95, "volume_Å³": 16.4, "moment_μB": 0.0}, "host_atoms_displaced_over_1_Å_at_the_start": {"N": 6, "W": 1}, "rise_in_the_cell's_pressure_on_insertion_GPa": 0.6, "estimated_change_at_a_relaxed_volume_eV": {"solution_energy": -0.01, "barrier": -0.01}, "at_the_top": {"neighbours": {"W": {"count": 12, "shortest_Å": 2.59, "mean_Å": 2.86}}, "charge_e": -0.83, "volume_Å³": 16.7, "moment_μB": 0.0}, "moving_most_across_the_top": "W, 3.0 Å from the guest", "at_the_end": {"neighbours": {"N": {"count": 1, "shortest_Å": 2.45, "mean_Å": 2.45}, "W": {"count": 11, "shortest_Å": 2.63, "mean_Å": 2.8}}, "charge_e": -0.8, "volume_Å³": 15.9, "moment_μB": 0.0}, "jump_Å": 2.75, "neighbours_left_behind": 5, "other_atoms_that_moved_over_1_Å": ["W 2.0", "W 1.6", "N 1.6", "N 1.5", "W 1.4", "W 1.2", "N 1.0"], "band": [[0.0, 0.0], [0.1, 0.4], [0.2, 1.59], [0.3, 1.86], [0.2, 0.57], [1.1, 1.34], [2.0, 1.46], [2.1, 1.44], [2.2, 1.03], [2.6, 0.68], [2.8, 0.43]], "other_bands'_tops_eV": ["1.93", "2.40 (unfinished)", "3.53 (unfinished)", "3.67 (unfinished)", "3.75 (unfinished)"], "moved_with_spin": false, "rise_in_the_cell's_pressure_from_start_to_top_GPa": 0.22}, "notes_on_the_results": {"doubts": ["The motion across the top is chiefly that of other atoms, so the barrier of the hopping atom's own step may differ."]}}], "run_times": ["a search for paths on the learned potential PET-MAD-S 1.6 (101 atoms): 3,511 s on 16 vCPUs (AMD EPYC).", "r²SCAN relaxations and elastic bands in our DFT code, for a guest in a void, 6 runs (101 atoms): 959 to 2,282 s each on 16 vCPUs (AMD EPYC, Intel Xeon).", "searches for saddles and their ends with a learned potential, and not DFT, 7 runs (101 atoms): 50 to 197 s each on one shared H100.", "r²SCAN relaxations and elastic bands in our DFT code, for a guest in a void, 9 runs (101 atoms): 33 to 125 s each on one H200.", "searches for lower electronic states, and single points in r²SCAN, PBEsol and RPBE, in our DFT code, 8 runs (100 to 101 atoms): 28 to 100 s each on one H200.", "a search for paths on the learned potential PET-MAD-S 1.6, 4 runs (101 atoms): 876 to 4,318 s each on 4 vCPUs (AMD EPYC).", "r²SCAN relaxations and elastic bands in our DFT code, for a guest in a void, 6 runs (101 atoms): 33 to 72 s each on one H100.", "searches for lower electronic states, and single points in r²SCAN, PBEsol and RPBE, in our DFT code, 2 runs (101 atoms): 86 to 90 s each on one H100.", "r²SCAN relaxation of an element's crystal in our DFT code (1 atoms): 9 s on 8 vCPUs (AMD EPYC).", "PBEsol relaxation of an element's crystal in our DFT code (1 atoms): 7 s on 8 vCPUs (AMD EPYC).", "RPBE relaxation of an element's crystal in our DFT code (1 atoms): 9 s on 8 vCPUs (AMD EPYC)."]}